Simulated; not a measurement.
{"formula": "AgAlS2", "space_group": "P3m1", "property": "band gap under pressure", "method": {"name": "r²SCAN, from cells of slightly less and more volume with the shape and atoms relaxed, at 0 K", "program": "dft", "known_error": "In our tests of r²SCAN on nine mostly stiff crystals without moments, the gap's dE/d ln V was on average 1.0 eV from the measured one and its dE/dP 7 meV per GPa, though a soft crystal's error per GPa can be many times that."}, "notes": ["The remaining notes are on the crystal's structure and ground state.", "The measured crystal that matches it was made under high pressure, and may be only metastable at normal pressure.", "A real form can lie above another if it is made at high pressure or temperature. DFT can also misrank two forms, as r²SCAN puts rutile above anatase, and hcp Co above bcc.", "r²SCAN puts Cu's and Ag's filled d levels too high, so such a compound's gap is typically 0.6 to 1.1 eV too narrow, and can close."], "structure": {"cell": {"a": 3.518, "c": 6.852}, "sites": [["Ag", "1a", 0, 0, 0], ["Al", "1b", "1/3", "2/3", 0.4651], ["S", "1a", 0, 0, 0.6461], ["S", "1c", "2/3", "1/3", 0.2613]], "relaxed_in": "r²SCAN", "starting_structure": "a measured one from the Crystallography Open Database"}, "values": {"gap_slope_with_pressure_meV_per_GPa": 36.7, "gap_slope_with_log_volume_eV": -3.08, "least_direct_gap_slope_with_log_volume_eV": -2.86, "hydrostatic_bulk_modulus_GPa": 83.9}, "ground_state": {"method": "r²SCAN", "program": "dft", "energy_above_hull_meV_per_atom": 74, "band_gap_eV": 2.32, "magnetic_order": "none"}, "notes_on_the_results": {"notes": ["With 2% less and more volume (steps of 0.02 in ln V), and the shape and atoms relaxed, the pressure changes by +1.75 and −1.60 GPa, which is a bulk modulus of 83.9 GPa. Each 1% of volume changes a by 0.38% and c by 0.24%.", "The r²SCAN gap changes by +61 meV when squeezed and by −63 meV when stretched, so dE/d ln V is −3.08 eV and dE/dP is 36.7 meV per GPa.", "The least direct gap changes by +56 meV when squeezed and by −58 meV when stretched, so its dE/d ln V is −2.86 eV and its dE/dP is 34.1 meV per GPa.", "The remaining notes are on the crystal's structure and ground state.", "The crystal lies 74 meV per atom above another structure of this formula, a measured one (COD 1509153) in space group I-42d."]}, "run_times": {"this_property": ["r²SCAN relaxation in a fixed cell, 5 runs (4 atoms, 576 k-points): from 11 s (1 step) to 34 s (4 steps) on 4 vCPUs (Intel Xeon), summing to 1.9 min.", "r²SCAN single point with band energies, 3 runs (4 atoms, 196 k-points): from 5 s (bands at 40 k-points) to 6 s (bands at 65 k-points) on 4 vCPUs (Intel Xeon), summing to 17 s.", "Together these used 8.7 vCPU-minutes."]}}